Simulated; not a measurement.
{"property": "capture of carriers at a defect's level", "host": "4H-SiC", "formula": "SiC", "space_group": "P6_3mc", "defect": "C on a site of Si next to Cl on a site of C", "symbol": "C_Si–Cl_C", "level": "(0/-1)", "lies_on": "the hexagonal site of C and the quasi-cubic site of Si", "series": ["Capture at the levels of C_Si–Cl_C in 4H-SiC", "Capture at the (0/-1) level of C_Si in 4H-SiC, alone and with a neighbouring defect", "Capture at the (0/-1) level of Cl_C in 4H-SiC, alone and with a neighbouring defect"], "method": "Every value is calculated by DFT, and not measured, in our plane-wave PAW DFT code. Each is under its method's name: the screened hybrid HSE06; DD-r²SCAN, which is r²SCAN with a share of 1/ε∞ = 0.151 of unscreened exact exchange; the middle-range hybrid HISS; or plain r²SCAN, whose gap is too narrow. The cell has 160 sites, on r²SCAN's lattice, with a shifted 2×2×2 k-mesh and smooth cutoffs centred on 390 eV (HSE06, DD-r²SCAN, HISS and r²SCAN). Each charge's start came from a search of many sites, shapes and spins in r²SCAN and HSE06, on an earlier build. HSE06 relaxed those starts. To find two states that a downhill path joins, one charge's structure is then given the other charge and relaxed. Each method relaxed both states at those spins, and followed each along the line through the minima, with closed shells kept unpolarised. Lower electronic states were searched for at both minima's structures, and not at the other points. The points take a looser SCF tolerance than the default, which moved a test's energy by under 0.2 meV. Where the carrier leaves its orbital on the defect, the difference of the two curves is extended as a straight line. Levels have Kumagai and Oba's correction (Phys. Rev. B 89, 195205), and count from that method's own band edges. The ions beyond the cell are added, as a second vibration that a point charge displaces, to the relaxation energies, Huang–Rhys factors, light, barriers and cross-sections. Cross-sections follow Alkauskas, Yan and Van de Walle (Phys. Rev. B 90, 075202), on each method's anharmonic curves. All take HSE06's electron–phonon coupling with the bands within 26 meV of the edge, uncorrected for the cell's charge, and a point charge's Sommerfeld factor at HSE06's harmonic mean mass. That analysis is by our own code. There is no spin–orbit coupling, dispersion term, vibrational entropy or narrowing of the gap by vibrations.", "lab_check": {"result": "This kind missed most of the marks that were set before it was compared with measurements. Only its levels passed. The figures are HSE06's, mostly for Si, Ge and GaN, and no gate oxide or silicon nitride was checked.", "levels": "Passed in HSE06 and DD-r²SCAN, and missed in the other two. 55 of 57 were found, and missed by 0.13 eV on average (10% of the gap), and by up to 0.67. DD-r²SCAN's missed by 0.13, HISS's by 0.18 and r²SCAN's by 0.28. Differences within a host missed by 0.14 eV, which is 90% of their mean size, though those over 0.2 eV had the right sign in 93% of pairs. The only three in oxides (Ga₂O₃ and ZnO) were all about 0.4 eV too shallow (34 to 71% of their depth). HSE06's gaps of GaN and AlN are 8% too narrow, and the other hybrids' 5 to 16% too wide. Oxides' gaps may be further off.", "relaxation_energies": "Missed. 20 were too large by 0.17 eV on average (53% of the measured mean), as an offset and not a factor, and the other hybrids' were larger still. In GaN about 0.07 eV of that comes from how the measured ones are defined. Changes within a host were good to 28%, and those over 0.1 eV had the right sign in 96% of pairs. Ten phonon energies were 37% too low, largely as they leave out the ions beyond the cell.", "light": "Missed. All 16 energies were too low, by 0.45 eV on average (17%; DD-r²SCAN's missed by 12% and HISS's by 11%) and by up to 1.3 in ZnO, though changes over 0.2 eV within a host all had the right sign. Ten widths in GaN were within 11% on average, but their order was unreliable.", "cross_sections": "Missed badly. 30 of 44 got a value. The 16 that release under three times their relaxation energy were off by a median factor of 10, and by up to 10⁵. The other 14 were off by a median factor of about 6,000, and by up to 10¹⁰ or more, nearly all too low, as were all 7 at attractive centres.", "barriers": "Missed. The cross-sections' own had a value for only 11, which missed by 0.02 eV on average, or as much as their size. Of the 16 classical barriers on the curves, 8 were under 0.1 eV, and the rest were 0.12 to 2.3 eV. So a high barrier or a small cross-section here doesn't show that the real capture is slow."}, "known_error": "A random sample, of 69 levels of 25 defects, was repeated in HSE06 in a cell about twice as large, at one k-point. In gaps over 2 eV the levels moved by 0.3% of the gap on average, the relaxation energies by 1.5% of their mean and the barriers by 5% of theirs. In narrower gaps those were 1.3%, 7% and 27%, the last mostly in a few cases. Cross-sections typically moved under twofold, but at worst by over 10⁵ (in Ge). By the later, fuller set of those repeats, about one in nine distances between the minima, and one in seven Huang–Rhys factors, moved by 10% or more. Searching 26 crossings in all coordinates changed their barriers by about 20% of their mean, and lowered 5 by over 0.1 eV. In a small cell, VASP's HSE06 repeated 172 sums of the two relaxation energies to 0.3% of their mean in the wider gaps, and to 0.5% in the narrower. In one more it ended in another electronic state, and was 55% higher. A barrier that rests on an extended curve is rough. Searching 61 defects again, with three times the random moves, found a lower state at 7 of their 183 stable charges (4%).", "definitions": "Q is the mass-weighted distance along the straight line from the higher charge's minimum (x = 0) to the lower's (x = 1). A charge's relaxation energy is its energy at the other's structure above its own minimum. Its phonon energy is from the cell's curvature along Q about that minimum, and its Huang–Rhys factor counts the phonons in its relaxation. A barrier on the curves is the least classical energy at which the two states meet, with the carrier at its band's edge. Tunnelling or a crossing off the line can make a real activation energy far lower, and a repulsive centre's field adds to it. Marcus's is (released − λ)²/4λ, for the mean relaxation energy λ, where the two are within twofold. A capture is inverted if it releases more than the final charge's relaxation energy. Light's energies are vertical ones, between the level and that band's edge. They're given where they lie in the gap and both charges keep the carrier on the defect, and don't show that it glows. A width is at half height, for a Gaussian. It takes one vibration along the line for all those in the cell, and so is narrower than they would give wherever soft and stiff ones both take part. A cross-section is for direct capture by many phonons alone, into one final structure, and is the coefficient over √(3kT/m), with the density-of-states mass. It leaves out capture through excited or hydrogen-like states, other vibrations, Auger capture and light, so a real one can be far larger. The carrier is taken to be in its band, though many oxides trap holes by themselves. A host's atom between the sites, with an empty site beside it, has sometimes just swung aside by about 1 Å, with its bonds whole. A small v is a vacancy.", "notes_with_values_in_HSE06_unless_they_name_another_method": ["Some of these results are doubtful; see the notes after them."], "band_gap_eV": {"HSE06": 3.14, "DD-r²SCAN": 3.5, "HISS": 3.68, "r²SCAN": 2.61}, "level_above_valence_band_eV": {"HSE06": 2.91, "DD-r²SCAN": 3.09, "HISS": 3.32, "r²SCAN": 2.5}, "distance_between_the_minima_u½Å": {"HSE06": 1.04, "DD-r²SCAN": 1.05, "HISS": 1.06, "r²SCAN": 1.03}, "longest_move_of_an_atom_Å": {"HSE06": 0.14, "DD-r²SCAN": 0.14, "HISS": 0.13, "r²SCAN": 0.14}, "part_of_each_relaxation_energy_from_ions_beyond_the_cell_eV": 0.09, "states": [{"charge": 0, "net_spin_μB": 1, "structure_in_HSE06": "One Cl lies on a 4-fold site of C, with 3 Si at 2.18 to 2.51 Å and 1 C at 2.68 Å. One C lies 0.83 Å from a 4-fold site of Si, with 3 C at 1.61 Å. Those two atoms are 2.68 Å apart.", "relaxation_energy_eV": {"HSE06": 0.55, "DD-r²SCAN": 0.59, "HISS": 0.64, "r²SCAN": 0.53}, "phonon_energy_meV": {"HSE06": 57, "DD-r²SCAN": 59, "HISS": 61, "r²SCAN": 56}, "Huang_Rhys_factor": {"HSE06": 8.9, "DD-r²SCAN": 9.3, "HISS": 9.7, "r²SCAN": 8.6}}, {"charge": -1, "net_spin_μB": 0, "structure_in_HSE06": "One Cl lies on a 4-fold site of C, with 3 Si at 2.16 to 2.66 Å and 1 C at 2.68 Å. One C lies 0.83 Å from a 4-fold site of Si, with 3 C at 1.61 Å. Those two atoms are 2.68 Å apart. Of the host's other atoms, these have drawn together: Si–Si from 3.08 to 2.49 Å, Si–Si from 3.08 to 2.48 Å and Si–Si from 3.08 to 2.48 Å.", "relaxation_energy_eV": {"HSE06": 0.43, "DD-r²SCAN": 0.47, "HISS": 0.52, "r²SCAN": 0.4}, "phonon_energy_meV": {"HSE06": 59, "DD-r²SCAN": 61, "HISS": 63, "r²SCAN": 57}, "Huang_Rhys_factor": {"HSE06": 6.6, "DD-r²SCAN": 7.1, "HISS": 7.5, "r²SCAN": 6.2}}], "electron_capture": {"reaction": "C_Si–Cl_C(0) + e⁻ → C_Si–Cl_C(-1)", "centre": "neutral", "energy_released_eV": {"HSE06": 0.23, "DD-r²SCAN": 0.41, "HISS": 0.36, "r²SCAN": 0.1}, "barrier_on_the_curves_eV": {"HSE06": 0.03, "DD-r²SCAN": 0.0, "HISS": 0.01, "r²SCAN": 0.07}, "Marcus's_barrier_eV": {"HSE06": 0.04, "DD-r²SCAN": 0.01, "HISS": 0.02, "r²SCAN": 0.07}, "absorbed_light_that_frees_the_carrier_eV": {"HSE06": 0.78, "DD-r²SCAN": 1.0, "HISS": 1.0, "r²SCAN": 0.63}, "direct_multiphonon_cross_section_at_300_K_cm²": {"HSE06": 1.2e-14, "DD-r²SCAN": 3.3e-14, "HISS": 2.1e-14, "r²SCAN": 2.9e-15}, "its_range_among_the_hybrids_in_decades": 0.4, "in_HSE06": {"coupling_eV_per_u½Å": 0.13, "coupling_taken_at": "C_Si–Cl_C(-1)", "Sommerfeld_factor_at_300_K": 1.0, "coefficient_at_300_K_cm³_per_s": 2.4e-07, "cross_section_cm²": {"150 K": 1.8e-14, "450 K": 9.9e-15}, "its_activation_energy_near_300_K_eV": -0.01}}, "hole_capture": {"reaction": "C_Si–Cl_C(-1) + h⁺ → C_Si–Cl_C(0)", "centre": "attractive", "energy_released_eV": {"HSE06": 2.91, "DD-r²SCAN": 3.09, "HISS": 3.32, "r²SCAN": 2.5}, "barrier_rests_on_an_extended_curve_in": "HSE06, DD-r²SCAN, HISS and r²SCAN", "barrier_on_the_curves_eV": {"HSE06": "over 2.5", "DD-r²SCAN": "over 2.5", "HISS": "over 2.5"}, "Marcus's_barrier_eV": {"HSE06": "over 2.5", "DD-r²SCAN": "over 2.5", "HISS": "over 2.5", "r²SCAN": 2.25}, "emitted_light_eV": {"HSE06": 2.36, "DD-r²SCAN": 2.5, "HISS": 2.68, "r²SCAN": 1.97}, "its_width_at_0_K_eV": {"HSE06": 0.48, "DD-r²SCAN": 0.5, "HISS": 0.52, "r²SCAN": 0.47}, "doubts_on_the_cross_section": "In HSE06 the capture releases over three times its relaxation energy, where one vibration gives far too little, and other routes usually take over. An attractive centre often captures much faster through its hydrogen-like states.", "direct_multiphonon_cross_section_at_300_K_cm²": {"HSE06": "under 1e-24", "DD-r²SCAN": "under 1e-24", "HISS": "under 1e-24", "r²SCAN": "under 1e-24"}, "in_HSE06": {"coupling_eV_per_u½Å": 0.0041, "coupling_taken_at": "C_Si–Cl_C(0)", "Sommerfeld_factor_at_300_K": 13.0}}, "agreement_between_methods": {"the_level_lies": {"in the gap's upper half": "HSE06, DD-r²SCAN, HISS and r²SCAN"}, "the_lower_barrier_on_the_curves_is": {"the electron's": "HSE06, DD-r²SCAN, HISS and r²SCAN"}, "the_electron's_capture_is": {"not inverted": "HSE06, DD-r²SCAN, HISS and r²SCAN"}, "the_hole's_capture_is": {"inverted": "HSE06, DD-r²SCAN, HISS and r²SCAN"}, "range_of_λ_among_the_hybrids_as_percent_of_its_mean": 16}, "atoms_in_HSE06": {"orbital_that_takes_the_carrier": "By Löwdin's projections at x = 0.5 and one k-point, which can make like atoms differ, it has 33% on Si6 (mostly p), and 25% on the half of the atoms that is furthest from the defect.", "bonds_and_near_distances_that_change_most_Å_from_0_to_-1": ["Si6–Si8 2.641 → 2.477", "Si6–Si9 2.646 → 2.485", "Si6–Si7 2.652 → 2.493", "Si6–Cl1 2.508 → 2.659", "Si8–C5 1.887 → 1.935", "Si9–C6 1.891 → 1.939"], "columns": "atom | place at x = 0, in Å from the defect's middle | move to x = 1, in Å | moments at x = 0 and 1, in μB | Bader charges likewise", "nearest_atoms": ["Cl1 | 0.00 1.26 -0.44 | 0.00 0.01 0.01 | 0.02 0.00 | -0.86 -0.86", "C1 | 0.00 -1.26 0.44 | 0.00 0.00 0.00 | 0.00 0.00 | -0.32 -0.32", "C2 | 0.00 -0.56 1.89 | 0.00 0.00 0.00 | 0.00 0.00 | -2.17 -2.17", "C3 | 1.38 -1.35 -0.38 | 0.00 0.00 0.01 | 0.00 0.00 | -2.15 -2.16", "C4 | -1.39 -1.36 -0.38 | 0.00 0.00 0.00 | 0.00 0.00 | -2.15 -2.16", "Si1 | 1.77 2.34 0.25 | -0.01 0.00 0.00 | 0.00 0.00 | 2.86 2.87", "Si2 | -1.77 2.34 0.25 | 0.01 -0.01 0.00 | 0.00 0.00 | 2.86 2.87", "Si3 | 1.46 -3.12 0.19 | 0.00 0.00 0.00 | 0.00 0.00 | 2.86 2.86", "Si4 | 0.00 -2.29 2.60 | 0.00 0.00 0.00 | 0.00 0.00 | 2.85 2.85", "Si5 | -1.48 -3.14 0.18 | 0.00 0.00 0.00 | 0.00 0.00 | 2.86 2.86", "Si6 | 0.00 1.30 -2.95 | 0.00 0.00 -0.14 | 0.26 0.00 | 2.44 1.95", "Si7 | 0.00 -0.48 -4.91 | 0.00 0.06 0.02 | 0.07 0.00 | 2.85 2.82", "Si8 | 1.53 2.17 -4.91 | -0.05 -0.03 0.03 | 0.07 0.00 | 2.84 2.82", "Si9 | -1.54 2.17 -4.92 | 0.05 -0.03 0.02 | 0.07 0.00 | 2.84 2.82", "C5 | 3.08 3.06 -5.51 | -0.01 -0.01 0.01 | 0.01 0.00 | -2.86 -2.85", "C6 | -3.09 3.07 -5.53 | 0.01 -0.01 0.00 | 0.01 0.00 | -2.85 -2.85"]}, "curves_in_HSE06": {"columns": "x | Q in u½Å | the cell's energy in eV above its own minimum, of C_Si–Cl_C(0) | of C_Si–Cl_C(-1). Brackets mark a point that the curve leaves out, as one charge's electrons are changing their state there or before it, and a dash one that wasn't obtained.", "points": ["-3.39 | -3.52 | (3.338) | –", "-2.10 | -2.18 | (1.078) | –", "-1.27 | -1.32 | 0.560 | (1.096)", "-0.57 | -0.59 | 0.124 | 0.718", "0.00 | 0.00 | 0.000 | 0.344", "0.25 | 0.26 | 0.027 | 0.207", "0.50 | 0.52 | 0.110 | 0.098", "0.75 | 0.78 | 0.253 | 0.026", "1.00 | 1.04 | 0.463 | 0.000", "1.59 | 1.65 | 1.231 | 0.174", "2.07 | 2.15 | (1.592) | 0.631", "2.54 | 2.64 | – | 1.425", "3.02 | 3.14 | – | 2.624"]}, "host_crystal": {"primitive_cell_Å": ["3.0779 0.0000 0.0000", "-1.5390 2.6655 0.0000", "0.0000 0.0000 10.0772"], "supercell_matrix": [[0, 4, 0], [2, -1, -1], [-5, -2, 0]], "nearest_image_Å": 12.3, "means_over_directions_in_r²SCAN": {"optical_permittivity": 6.64, "static_permittivity": 10.0, "mean_longitudinal_optical_phonon_meV": 121}, "masses_of_one_band_and_valley_in_HSE06": {"electron": {"density_of_states": 0.35, "harmonic_mean": 0.34}, "hole": {"density_of_states": 1.6, "harmonic_mean": 0.68}}}, "notes_on_the_results": {"notes_with_values_in_HSE06_unless_they_name_another_method": ["The search for starts, in HSE06 or r²SCAN, met a state well under its own lowest C_Si–Cl_C(-1), at this charge or another, in which the host had rearranged further or another defect had formed. That state wasn't taken as a start.", "In HSE06, DD-r²SCAN, HISS and r²SCAN part of the carrier's orbital lies far from the defect's middle, so its values may depend on the cell's size."]}, "run_times": ["HSE06 relaxation and search for lower electronic states in our DFT code, 3 runs (160 atoms): 20 to 29 s each on one H100.", "HSE06 in our DFT code: both charges' relaxations, the points of both curves, and the searches for lower electronic states (160 atoms): 175 s on one H100.", "HSE06 relaxation of the perfect supercell, and band edges in the primitive cell, in our DFT code (160 atoms): 12 s on one H200.", "HSE06 electron–phonon couplings with the band edges in our DFT code (160 atoms): 105 s on one H100.", "DD-r²SCAN in our DFT code: both charges' relaxations, the points of both curves, and the searches for lower electronic states (160 atoms): 180 s on one H100.", "DD-r²SCAN relaxation of the perfect supercell, and band edges in the primitive cell, in our DFT code (160 atoms): 15 s on one H100.", "HISS in our DFT code: both charges' relaxations, the points of both curves, and the searches for lower electronic states (160 atoms): 187 s on one H100.", "HISS relaxation of the perfect supercell, and band edges in the primitive cell, in our DFT code (160 atoms): 33 s on one H200.", "r²SCAN in our DFT code: both charges' relaxations, the points of both curves, and the searches for lower electronic states (160 atoms): 856 s on 32 vCPUs (AMD EPYC 9755).", "r²SCAN relaxation of the perfect supercell, and band edges in the primitive cell, in our DFT code (160 atoms): 17 s on 32 vCPUs (AMD EPYC)."]}